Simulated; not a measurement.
{"material": "amorphous ZnSnO₃", "defect": "interstitial H", "method": "These results are calculated by density functional theory, in the hybrid HSE06 unless a key names another functional. The film is modelled by 6 periodic cells, with no surface, which were chosen from 8 for a low energy and a wide gap. First the learned potential PET-MAD-S 1.6 quenched them from the melt at about 60 K/ps, with springs to keep hot anions from pairing. r²SCAN then aged each by keeping whichever of over 100 local disturbances lowered it, and r²SCAN+rVV10 relaxed it to zero stress. Plain r²SCAN then relaxed its atoms once more. Each site is a random hollow of a cell. The film only relaxes about the defect, and isn't melted or annealed with it, so an impurity that was there during growth may be bonded otherwise. The search can move the defect by a bond or more, and to another place at each charge. Our plane-wave PAW DFT code relaxed each charge at fixed volume and spin, first in r²SCAN (500 eV) from distorted starts and from the neighbouring charges' structures, and then in HSE06 (450 eV) from the best of those, at the k-point (¼, ¼, ¼), with Γ too for the band edges. Spin–orbit coupling and zero-point motion are left out. Charged cells have Kumagai and Oba's correction, and vertical levels that of Gake et al., both in our own code, with the film's dielectric constants from perturbation theory in r²SCAN, at Γ in one to three of its cells.", "known_error": "In our tests, mostly on vacancies, H and main-group guests in oxides and nitrides, a site's thermodynamic level in HSE06 moved by 0.05 eV in VASP at the same structures (root mean square), by 0.2 in a cell four times as large, and by 0.2 with 60% more starts, which moved a mean of six sites by 0.1. Most hardly moved, and a few by 1 eV or more. Those starts moved HSE06's vertical levels by 0.4 eV, and formation energies in both HSE06 and r²SCAN by 0.2, apart from two sites in Si₃N₄. Where we compared them, HSE06's gaps of such cells lay from about 1.5 eV under measured ones (SiO₂ and AlN) to about 1 over (Nb₂O₅), so whether a level near an edge is in a real film's gap isn't settled.", "check_against_measurements": "In HSE06, eleven vertical levels in amorphous oxides were 0.9 eV from measured absorption, photoemission and detrapping energies (root mean square), which misses our bar of 0.6, though an absorption also has the attraction that these leave out. The error in a change was 1.2 eV, against 2.1 for predicting none. HSE06's thermodynamic levels in two silicate glasses failed against redox potentials in melts: under 80% of pairs were in order, and changes were worse than predicting none. A melt compensates each charge and these cells don't, and the errors follow the defect's charge, by about 1 eV for each unit.", "definitions": "A level is the Fermi level at which two relaxed charges are equal in energy, whatever barrier lies between them. A vertical level keeps the atoms of its first charge, and has no attraction between electron and hole. Each method's edges are its own highest filled and lowest empty levels of the same cell with nothing added. They can be tail states, and they and the film's own traps can lie on the miscoordinated atoms that a fast quench leaves. U is the level at which a charge gains an electron less that at which it loses one. It is given only at sites where every carrier is on or beside the defect, so its mean needn't be the difference of the mean levels. A carrier counts as spread if under about half of it lies in a sphere of 15 atoms' volume. So small a cell can't hold a shallow, hydrogen-like state. A state with no unpaired electron is spin-restricted. Each method has its own state of each charge, which is the lowest that it found, except that one with a spread carrier has to be 0.7 eV lower to count, and one with a carrier trapped elsewhere 0.5 eV. Charges that weren't tried can be lower, as the film itself can trap further carriers. A bond is any contact within 0.45 Å of the covalent radii's sum that no third atom bridges at over 80°. Formation energies have the Fermi level at the method's own valence edge, and exchange atoms with H₂ molecules. They leave out what the glass itself gained, where undoing the defect shows a gain. An atom's spin or share is that in its Voronoi cell.", "charges_tried": ["+1", "0", "−1"], "site": "4 of 6", "place_angstrom": [0.31, 2.74, 8.78], "the_host_cells_atoms_by_number_of_bonds_in_r2scan": {"O": {"2": 1, "3": 41, "4": 21}, "Sn": {"5": 6, "6": 15}, "Zn": {"3": 2, "4": 13, "5": 5, "6": 1}}, "structure_before_relaxing_made_from_the_r2scan_host": {"lattice_angstrom": [[10.878, 0.006, -0.156], [0.005, 10.866, -0.196], [-0.155, -0.196, 11.021]], "positions_angstrom": {"O1": [0.79, 6.66, 10.83], "O2": [1.73, 5.79, 3.19], "O3": [7.21, 0.14, 10.57], "O4": [5.81, 7.88, 1.13], "O5": [3.27, 4.72, 0.95], "O6": [8.1, 3.41, 1.06], "O7": [7.41, 4.2, 3.84], "O8": [0.83, 9.95, 6.44], "O9": [6.06, 5.36, 0.5], "O10": [10.7, 8.04, 2.7], "O11": [5.82, 1.5, 4.81], "O12": [10.4, 9.46, -0.04], "O13": [7.5, 3.48, 9.47], "O14": [6.75, 4.44, 6.76], "O15": [9.87, 5.52, 4.72], "O16": [2.96, 7.8, 2.01], "O17": [8.99, 9.56, 7.73], "O18": [9.81, 4.6, 7.81], "O19": [7.84, 8.43, 10.53], "O20": [10.19, 10.76, 4.23], "O21": [3.3, 8.38, 7.54], "O22": [1.54, 9.89, 9.2], "O23": [3.86, 0.44, 8.86], "O24": [8.97, 5.85, 9.97], "O25": [3.76, -0.02, 6.11], "O26": [9.73, 0.83, 9.32], "O27": [2.49, 2.2, 0.4], "O28": [3.95, 6.12, 5.53], "O29": [7.35, 7.23, 4.54], "O30": [10.14, 4.3, 2.32], "O31": [4.91, 6.12, 2.88], "O32": [1.84, 1.92, 5.36], "O33": [6.5, 1.12, 7.86], "O34": [8.63, 6.58, 1.6], "O35": [1.5, 3.01, 2.9], "O36": [5.41, 2.82, 1.73], "O37": [4.01, 3.56, 3.97], "O38": [3.8, 2.98, 6.84], "O39": [7.75, 9.29, 2.17], "O40": [5.23, 10.65, 1.62], "O41": [3.5, 1.09, 3.16], "O42": [1.72, 4.1, 8.83], "O43": [4.67, 3.0, 9.84], "O44": [4.52, 8.79, 3.88], "O45": [7.25, 10.03, 5.17], "O46": [1.22, 1.34, 7.93], "O47": [6.4, 6.35, 9.11], "O48": [6.02, 8.67, 7.16], "O49": [8.35, 6.66, 7.02], "O50": [9.0, 1.54, 6.76], "O51": [5.23, 9.17, 9.79], "O52": [10.28, 2.73, 4.35], "O53": [3.89, 5.8, 8.02], "O54": [3.52, 7.13, 10.26], "O55": [10.76, 1.19, 1.8], "O56": [1.66, 10.2, 3.4], "O57": [9.75, 8.15, 5.33], "O58": [1.45, 4.71, 5.99], "O59": [1.88, 7.72, 5.15], "O60": [2.55, 10.08, 0.68], "O61": [0.76, 6.72, 7.92], "O62": [7.9, 1.26, 2.95], "O63": [10.71, 3.93, 10.73], "Sn64": [6.34, 3.48, 0.01], "Sn65": [9.3, 4.96, 0.64], "Sn66": [7.91, 8.45, 6.25], "Sn67": [0.55, 4.47, 4.11], "Sn68": [7.85, 5.16, 8.32], "Sn69": [3.32, 6.93, 3.86], "Sn70": [8.88, 9.98, 9.74], "Sn71": [2.45, 6.61, 6.84], "Sn72": [6.51, 9.68, 0.46], "Sn73": [4.84, 7.52, 8.68], "Sn74": [3.37, 2.98, 2.11], "Sn75": [4.36, 6.45, 0.9], "Sn76": [10.35, 0.28, 7.44], "Sn77": [3.89, 1.79, 5.08], "Sn78": [1.74, 3.07, 7.1], "Sn79": [3.5, 9.91, 2.43], "Sn80": [8.72, 3.0, 3.04], "Sn81": [0.16, 5.34, 9.41], "Sn82": [0.42, 9.03, 4.6], "Sn83": [2.56, 10.3, 7.49], "Sn84": [0.66, 1.23, 3.84], "Zn85": [7.7, 5.4, 5.32], "Zn86": [4.86, 2.05, 8.22], "Zn87": [1.83, 8.23, 10.15], "Zn88": [8.21, 1.94, 8.58], "Zn89": [8.4, 10.45, 3.55], "Zn90": [10.22, 6.28, 6.47], "Zn91": [2.9, 3.63, 10.24], "Zn92": [9.32, 8.44, 1.23], "Zn93": [9.17, 6.95, 3.56], "Zn94": [4.89, 4.78, 6.7], "Zn95": [0.6, 2.69, 0.96], "Zn96": [7.25, 1.08, 6.02], "Zn97": [5.64, 4.38, 3.31], "Zn98": [5.23, 9.6, 5.56], "Zn99": [7.25, 6.86, -0.06], "Zn100": [0.74, 10.53, 1.01], "Zn101": [2.76, 0.31, 10.47], "Zn102": [5.98, 1.25, 2.86], "Zn103": [1.1, 6.97, 1.72], "Zn104": [6.34, 7.88, 3.04], "Zn105": [5.85, 10.46, 8.57], "H106": [0.31, 2.74, 8.78]}}, "gap_in_hse06_ev": 2.5, "gap_in_r2scan_ev": 1.29, "levels": [{"charges": "+1/0", "above_valence_edge_in_hse06_ev": null, "below_conduction_edge_in_hse06_ev": null, "notes_on_hse06": ["Here there is no value, as a carrier is spread over the cell at charge 0."]}, {"charges": "0/−1", "above_valence_edge_in_hse06_ev": null, "below_conduction_edge_in_hse06_ev": null, "notes_on_hse06": ["Here there is no value, as a carrier is spread over the cell at charge 0."]}, {"charges": "+1/−1", "above_valence_edge_in_hse06_ev": 3.39, "below_conduction_edge_in_hse06_ev": -0.89, "notes_on_hse06": ["Here it lies above the conduction edge, so charge −1 is at best metastable."]}], "vertical_levels": [{"from_charge": "−1", "to_charge": "0", "above_valence_edge_in_hse06_ev": 0.3, "below_conduction_edge_in_hse06_ev": 2.19}], "states_in_hse06": [{"charge": "+1", "unpaired_electrons": 0, "carriers": "on or beside the defect", "lowest_of_the_charges_tried_at_fermi_levels": "throughout the gap", "formation_energy_in_hse06_ev": -3.48, "formation_energy_in_r2scan_ev": -2.5, "correction_included_in_hse06_ev": 0.14, "bonds_of_the_added_H": "O at 0.98 Å", "unpaired_electrons_tried_in_either_method": [0], "starts": {"HSE06": 1, "r²SCAN": 21}, "largest_force_ev_per_angstrom": 0.018, "relaxed_positions_of_atoms_that_moved_over_0.15_angstrom": {"O8": [0.93, 10.05, 6.34], "O22": [1.35, 9.95, 9.0], "O50": [9.19, 1.37, 6.77], "Sn76": [10.62, 0.09, 7.75], "Zn88": [8.2, 1.86, 8.77], "Zn100": [0.71, 10.47, 1.2], "H106": [-1.28, 1.97, 6.28]}}, {"charge": "0", "unpaired_electrons": 1, "carriers": "some spread over the cell", "bonds_of_the_added_H": "O at 0.98 Å", "atoms_with_most_spin": [{"atom": "Sn78", "spin": 0.04, "from_the_added_atom_angstrom": 3.4, "bonds": "O at 1.97, O at 2.00, O at 2.01, O at 2.07, O at 2.11 Å"}], "other_minima": [{"uncorrected_energy_over_this_in_hse06_ev": 0.13, "unpaired_electrons": 1}], "unpaired_electrons_tried_in_either_method": [1], "starts": {"HSE06": 3, "r²SCAN": 24}, "largest_force_ev_per_angstrom": 0.035, "relaxed_positions_of_atoms_that_moved_over_0.15_angstrom": {"O8": [0.93, 10.04, 6.34], "O22": [1.35, 9.94, 9.01], "O50": [9.18, 1.38, 6.77], "Sn76": [10.62, 0.1, 7.76], "Zn88": [8.21, 1.88, 8.75], "Zn100": [0.72, 10.47, 1.21], "H106": [-1.28, 1.99, 6.29]}}, {"charge": "−1", "unpaired_electrons": 0, "formation_energy_in_hse06_ev": 3.29, "correction_included_in_hse06_ev": 0.1, "bonds_of_the_added_H": "Sn at 1.70 Å", "other_minima": [{"uncorrected_energy_over_this_in_hse06_ev": -0.53, "unpaired_electrons": 0, "carriers": "some spread over the cell"}], "unpaired_electrons_tried_in_either_method": [0], "starts": {"HSE06": 2, "r²SCAN": 16}, "largest_force_ev_per_angstrom": 0.045, "relaxed_positions_of_atoms_that_moved_over_0.15_angstrom": {"O46": [1.36, 1.17, 7.97], "O58": [1.61, 4.79, 5.91], "Sn78": [1.52, 3.04, 7.09], "H106": [-0.17, 3.01, 6.89]}}]}